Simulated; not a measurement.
{"material": "amorphous BScO₃ on 4H-SiC", "family": "amorphous insulators on GaN and silicon carbide", "design": {"channel": "4H-SiC", "host": "Sc", "guest": "B", "share": 0.5, "nitrogen": 0}, "what": "one cell of amorphous BScO₃", "formula": "Sc24B24O72", "method": "Quenched from the melt with the learned potential PET-MAD, which also gave the vibrations, and relaxed with its cell in r²SCAN (our DFT code). The gap with vibrations is from one snapshot, so its difference from the gap at rest is noisy. A gap is at Γ. It passes over one filled level for every 20 anions, and up to as many empty ones that are spread over fewer than ten atoms. The optical permittivity is from r²SCAN in VASP.", "check_against_measurements": {"summary": "Barriers for holes were compared with 18 photoemission values from three groups, mostly of simple oxides on GaN. A change of insulator within one group's values was 0.63 eV off, against 1.03 eV for predicting no change, but among the metal oxides alone it was hardly better than predicting no change. Barriers for electrons failed the same check (1.6 eV off, no better than no change), and oxynitrides, the interface's own dipole and the other properties are unchecked.", "properties": {"barrier for holes": {"bar": "missed, with an error in a change of 0.63 eV, where 0.5 was allowed and predicting no change gives 1.03", "least_change_taken_as_resolved": "0.65 eV"}}, "failed": {"barrier for electrons": "an error in a change of 1.63 eV, against a bar of 0.50 and 1.60 for predicting no change"}}, "known_limit": "Against 12 measured cases on GaN and SiC, ten of this method's conduction edges were within about 0.8 eV, as often high as low. MgO's was about 3 eV too low, and that of an oxide of Al and Ti 1.5 eV too high. So a change in the barrier for electrons between insulators was no better than predicting none.", "caveats": ["By our own rule, a cell is partly crystallised if its cations' strongest Bragg peak is over half a perfect crystal's. Glassy ones have 0.15 to 0.4 of it, and some lie between.", "The hybrid's gaps of these glasses can miss those of real films by about 2 eV either way. Silica's is 9.9 eV against a measured 8.9 (Afanas'ev and Stesmans, 2000), and MgO's barriers on GaN are 2.3 eV for holes and 0.1 for electrons, against a measured 1.2 and 2.8 (Supardan and colleagues, 2019)."], "quench_ps": 14.1, "partly_crystallised": false, "density_g_cm3": 2.603, "optical_permittivity_zz": 2.883, "gap_ev": {"r2scan": 4.684, "hse06": 5.972, "dielectric_dependent_pbe0": 7.734, "dielectric_dependent_pbe0_with_vibrations": 7.443}, "cations": {"B": {"anions_around": 3.042, "median_bond_angstrom": 1.376}, "Sc": {"anions_around": 6.042, "median_bond_angstrom": 2.133}}, "largest_force_left_ev_angstrom": 0.046, "structure_from_learned_potential": {"lattice_angstrom": [[11.863, 0.0, 0.0], [0.0, 11.863, 0.0], [0.0, 0.0, 11.863]], "sites_fractional": [["O", 0.7152, 0.3835, 0.9801], ["O", 0.5167, 0.8153, 0.4798], ["O", 0.4653, 0.5975, 0.8401], ["O", 0.9704, 0.2995, 0.9843], ["O", 0.9321, 0.0268, 0.3815], ["O", 0.9548, 0.4357, 0.3278], ["O", 0.0813, 0.8034, 0.4611], ["Sc", 0.3943, 0.9357, 0.4385], ["Sc", 0.0137, 0.2596, 0.8278], ["O", 0.1344, 0.0234, 0.4816], ["O", 0.6467, 0.7791, 0.6218], ["O", 0.7671, 0.9614, 0.4841], ["O", 0.4068, 0.9318, 0.2441], ["O", 0.258, 0.86, 0.3383], ["B", 0.2224, 0.0855, 0.5529], ["O", 0.2233, 0.6199, 0.2702], ["Sc", 0.4578, 0.1972, 0.4764], ["B", 0.445, 0.0014, 0.1585], ["Sc", 0.8208, 0.46, 0.8339], ["Sc", 0.2893, 0.3203, 0.6184], ["O", 0.4256, 0.2216, 0.6516], ["Sc", 0.47, 0.1177, 0.7712], ["Sc", 0.1566, 0.0116, 0.8592], ["B", 0.6414, 0.3776, 0.4438], ["Sc", 0.6074, 0.662, 0.7486], ["Sc", 0.3617, 0.4494, 0.8384], ["B", 0.6703, 0.0535, 0.9245], ["O", 0.7117, 0.9674, 0.9815], ["O", 0.7935, 0.1919, 0.2725], ["B", 0.2411, 0.6383, 0.9363], ["B", 0.1035, 0.4652, 0.7641], ["B", 0.8268, 0.7169, 0.8721], ["O", 0.6347, 0.2317, 0.7685], ["O", 0.7154, 0.7184, 0.8599], ["Sc", 0.0815, 0.9199, 0.3478], ["Sc", 0.9449, 0.1299, 0.2379], ["B", 0.5626, 0.7363, 0.5525], ["O", 0.6921, 0.4732, 0.1661], ["O", 0.3634, 0.2593, 0.8873], ["O", 0.1628, 0.6002, 0.561], ["Sc", 0.2227, 0.712, 0.4495], ["O", 0.2649, 0.8177, 0.1413], ["B", 0.0404, 0.004, 0.0964], ["O", 0.148, 0.8649, 0.7847], ["O", 0.1171, 0.5821, 0.757], ["B", 0.9725, 0.0796, 0.7063], ["O", 0.3252, 0.0834, 0.4882], ["O", 0.1386, 0.6804, 0.9754], ["O", 0.5876, 0.334, 0.5352], ["Sc", 0.5665, 0.2811, 0.9567], ["B", 0.3274, 0.5762, 0.2976], ["O", 0.7591, 0.1041, 0.8541], ["B", 0.9448, 0.7161, 0.2329], ["B", 0.4105, 0.6965, 0.833], ["O", 0.0373, 0.7288, 0.6633], ["O", 0.1765, 0.1997, 0.5659], ["O", 0.738, 0.3343, 0.3988], ["O", 0.827, 0.2859, 0.7988], ["Sc", 0.8744, 0.9776, 0.9376], ["O", 0.5307, 0.0434, 0.4521], ["O", 0.291, 0.8324, 0.5635], ["B", 0.9481, 0.3418, 0.0833], ["Sc", 0.618, 0.9415, 0.5545], ["O", 0.5305, 0.6287, 0.576], ["O", 0.1942, 0.3959, 0.7522], ["O", 0.5003, 0.0967, 0.1861], ["O", 0.5895, 0.4679, 0.3919], ["B", 0.832, 0.0403, 0.4441], ["B", 0.3599, 0.0288, 0.9778], ["O", 0.0168, 0.2449, 0.3637], ["O", 0.6939, 0.4997, 0.7358], ["O", 0.8511, 0.6983, 0.2942], ["O", 0.2967, 0.1198, 0.0141], ["O", 0.9272, 0.0419, 0.0883], ["Sc", 0.5721, 0.3818, 0.7034], ["O", 0.4112, 0.4478, 0.6687], ["O", 0.8918, 0.62, 0.8633], ["B", 0.7793, 0.2268, 0.3793], ["O", 0.5675, 0.1059, 0.9259], ["Sc", 0.1406, 0.7008, 0.1461], ["O", 0.5052, 0.2583, 0.3098], ["O", 0.1703, 0.192, 0.8784], ["Sc", 0.1075, 0.8884, 0.6084], ["O", 0.3599, 0.6042, 0.4073], ["O", 0.491, 0.986, 0.6769], ["O", 0.3051, 0.7169, 0.8767], ["Sc", 0.8526, 0.5376, 0.2479], ["O", 0.0881, 0.0266, 0.1992], ["Sc", 0.0216, 0.1511, 0.5077], ["O", 0.9854, 0.0652, 0.8231], ["O", 0.9982, 0.2984, 0.1809], ["B", 0.7502, 0.4245, 0.0799], ["O", 0.5181, 0.3973, 0.8626], ["Sc", 0.3475, 0.8928, 0.7133], ["O", 0.422, 0.9682, 0.0508], ["O", 0.8948, 0.8145, 0.8883], ["O", 0.0823, 0.9565, 0.0015], ["O", 0.9973, 0.4249, 0.7827], ["O", 0.8684, 0.4277, 0.1015], ["O", 0.9706, 0.9973, 0.6294], ["O", 0.9786, 0.6246, 0.1655], ["B", 0.7437, 0.2101, 0.8018], ["B", 0.3063, 0.8648, 0.2318], ["Sc", 0.5337, 0.4246, 0.2358], ["B", 0.5095, 0.2092, 0.2066], ["O", 0.3978, 0.5144, 0.2316], ["B", 0.1042, 0.6366, 0.649], ["O", 0.3468, 0.0038, 0.8641], ["O", 0.5254, 0.2871, 0.1202], ["Sc", 0.4457, 0.4935, 0.5019], ["O", 0.0208, 0.8044, 0.2285], ["O", 0.9766, 0.1896, 0.6708], ["O", 0.8117, 0.1579, 0.47], ["Sc", 0.0437, 0.7329, 0.8382], ["B", 0.2751, 0.1983, 0.9257], ["O", 0.4618, 0.7789, 0.7721], ["O", 0.226, 0.0261, 0.6637], ["B", 0.9918, 0.3357, 0.2976], ["O", 0.358, 0.3491, 0.4722], ["O", 0.2709, 0.5312, 0.9519]]}, "structure_after_r2scan": {"lattice_angstrom": [[11.36, -0.164, -0.196], [-0.164, 11.657, 0.366], [-0.196, 0.366, 12.012]], "sites_fractional": [["O", 0.6986, 0.3863, 0.9862], ["O", 0.528, 0.8294, 0.4896], ["O", 0.4792, 0.5645, 0.8606], ["O", 0.9516, 0.3383, 0.9722], ["O", 0.9226, 0.0414, 0.3565], ["O", 0.9765, 0.4492, 0.3147], ["O", 0.0679, 0.8092, 0.4642], ["Sc", 0.3945, 0.9447, 0.4538], ["Sc", 0.9975, 0.2387, 0.8392], ["O", 0.1213, 0.0315, 0.4853], ["O", 0.6574, 0.7899, 0.6417], ["O", 0.7657, 0.9705, 0.4712], ["O", 0.4034, 0.9694, 0.2492], ["O", 0.256, 0.8771, 0.3458], ["B", 0.2173, 0.09, 0.5572], ["O", 0.1995, 0.645, 0.2801], ["Sc", 0.4572, 0.2087, 0.4716], ["B", 0.456, 0.0217, 0.158], ["Sc", 0.8245, 0.4363, 0.8469], ["Sc", 0.2899, 0.3334, 0.6075], ["O", 0.426, 0.2258, 0.6444], ["Sc", 0.484, 0.1132, 0.7611], ["Sc", 0.1644, 0.9975, 0.8706], ["B", 0.6465, 0.397, 0.4227], ["Sc", 0.6107, 0.6405, 0.7498], ["Sc", 0.3664, 0.4222, 0.843], ["B", 0.6806, 0.0342, 0.9244], ["O", 0.7218, 0.9573, 0.9998], ["O", 0.7944, 0.2208, 0.2449], ["B", 0.2531, 0.6062, 0.9639], ["B", 0.1096, 0.4464, 0.7628], ["B", 0.834, 0.6925, 0.8793], ["O", 0.6498, 0.1814, 0.7054], ["O", 0.7175, 0.6902, 0.8712], ["Sc", 0.0709, 0.9327, 0.3489], ["Sc", 0.9507, 0.1507, 0.2155], ["B", 0.5794, 0.7485, 0.5623], ["O", 0.6768, 0.4966, 0.1531], ["O", 0.3521, 0.2621, 0.9489], ["O", 0.1573, 0.5919, 0.5666], ["Sc", 0.2096, 0.7156, 0.4529], ["O", 0.2604, 0.8447, 0.1509], ["B", 0.0417, 0.0138, 0.0907], ["O", 0.1674, 0.8499, 0.7996], ["O", 0.1256, 0.5662, 0.7628], ["B", 0.9673, 0.069, 0.7046], ["O", 0.3204, 0.0915, 0.4916], ["O", 0.1476, 0.6535, 0.9948], ["O", 0.6003, 0.3453, 0.5159], ["Sc", 0.5556, 0.262, 0.9815], ["B", 0.3115, 0.6032, 0.2984], ["O", 0.757, 0.0549, 0.8301], ["B", 0.926, 0.728, 0.2383], ["B", 0.4241, 0.6674, 0.8604], ["O", 0.0429, 0.7214, 0.6718], ["O", 0.1718, 0.2061, 0.5667], ["O", 0.7434, 0.3612, 0.3683], ["O", 0.8102, 0.2545, 0.8184], ["Sc", 0.8841, 0.9544, 0.9402], ["O", 0.5351, 0.0589, 0.4603], ["O", 0.2859, 0.8313, 0.5704], ["B", 0.9453, 0.3698, 0.0753], ["Sc", 0.6299, 0.957, 0.5683], ["O", 0.5533, 0.634, 0.5746], ["O", 0.2062, 0.3822, 0.7514], ["O", 0.5076, 0.1297, 0.1594], ["O", 0.5904, 0.4919, 0.3755], ["B", 0.8238, 0.0535, 0.4196], ["B", 0.3739, 0.0083, 0.981], ["O", 0.0304, 0.251, 0.3467], ["O", 0.6946, 0.4797, 0.7408], ["O", 0.8409, 0.693, 0.3091], ["O", 0.2838, 0.0763, 0.0157], ["O", 0.9401, 0.0758, 0.0597], ["Sc", 0.5798, 0.3571, 0.6862], ["O", 0.4245, 0.4501, 0.6634], ["O", 0.9019, 0.5965, 0.8688], ["B", 0.7798, 0.2495, 0.3495], ["O", 0.5868, 0.1059, 0.9204], ["Sc", 0.1241, 0.7277, 0.1439], ["O", 0.4974, 0.2701, 0.3074], ["O", 0.1584, 0.1832, 0.8989], ["Sc", 0.1009, 0.8864, 0.6101], ["O", 0.3572, 0.6233, 0.405], ["O", 0.4868, 0.9774, 0.6765], ["O", 0.3356, 0.6909, 0.9296], ["Sc", 0.8399, 0.5374, 0.2544], ["O", 0.0903, 0.0368, 0.1926], ["Sc", 0.0135, 0.1631, 0.5039], ["O", 0.9909, 0.0465, 0.8202], ["O", 0.0145, 0.3234, 0.1647], ["B", 0.7363, 0.4404, 0.0774], ["O", 0.5165, 0.3191, 0.835], ["Sc", 0.3471, 0.8773, 0.7232], ["O", 0.4537, 0.9688, 0.0584], ["O", 0.9062, 0.792, 0.8927], ["O", 0.0693, 0.9361, 0.0134], ["O", 0.9984, 0.4016, 0.7689], ["O", 0.8589, 0.4442, 0.1043], ["O", 0.9584, 0.9883, 0.6314], ["O", 0.9524, 0.6505, 0.159], ["B", 0.7409, 0.1689, 0.7799], ["B", 0.3026, 0.8921, 0.2404], ["Sc", 0.5142, 0.459, 0.2247], ["B", 0.4991, 0.2372, 0.2033], ["O", 0.3753, 0.5507, 0.2242], ["B", 0.1067, 0.6274, 0.6559], ["O", 0.3649, 0.9925, 0.8687], ["O", 0.501, 0.3264, 0.1221], ["Sc", 0.4561, 0.5104, 0.4967], ["O", 0.0023, 0.8222, 0.2352], ["O", 0.9632, 0.1833, 0.6722], ["O", 0.8056, 0.1734, 0.441], ["Sc", 0.0564, 0.7086, 0.8468], ["B", 0.2643, 0.1848, 0.956], ["O", 0.4572, 0.7481, 0.7798], ["O", 0.2225, 0.0241, 0.6671], ["B", 0.0109, 0.3502, 0.2828], ["O", 0.3583, 0.3681, 0.4635], ["O", 0.2682, 0.4948, 0.9531]]}, "run_times": ["r²SCAN and HSE06 on the channel's crystal in our DFT code (8 atoms): 8 s on 16 vCPUs (Intel Xeon).", "melt, quench and vibrations of the glass with PET-MAD, 6 runs (120 atoms): 2,685 to 4,186 s each on 4 vCPUs (AMD EPYC).", "r²SCAN relaxation of the glass in our DFT code, 6 runs (120 atoms): 204 to 570 s each on 16 vCPUs (AMD EPYC, Intel Xeon).", "levels of the glass in our DFT code, once with HSE06 and twice with dielectric-dependent PBE0, 6 runs (120 atoms): 371 to 1,030 s each on 16 vCPUs (AMD EPYC, Intel Xeon).", "melt and quench of the insulator on the channel with PET-MAD, 10 runs (290 atoms): 714 to 3,155 s each on 16 vCPUs (AMD EPYC, Intel Xeon).", "r²SCAN relaxation of the stack in our DFT code, 10 runs (386 atoms): 198 to 707 s each on 16 vCPUs (AMD EPYC, Intel Xeon)."]}